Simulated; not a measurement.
{"formula": "K4Si23", "space_group": "Pm-3n", "property": "the elastic constants, and the bulk, shear and Young's moduli, in a hybrid", "method": {"name": "small strains in a hybrid, starting from the crystal as relaxed in B3LYP", "program": "dft", "run_in": "B3LYP", "as_run": ["The DFT code strained the relaxed crystal in B3LYP. Its stresses are corrected for a coarse k-mesh by runs of r²SCAN. r²SCAN has next to no gap there, so a second coarse mesh checks that correction. With unscreened exchange a metal's shear constants may be further off."], "in_general": "The crystal is strained slightly along each independent direction, in the hybrid that relaxed it and its own magnetic order. Each cell's atoms are relaxed on a coarse k-mesh, and r²SCAN's change of stress on a fine one corrects for that, except in a magnetic or correlated insulator, or where a strain nearly closes r²SCAN's gap. The moduli are Hill's means at 0 K. The DFT code relaxes the crystal and each strained cell's atoms, and gives the stresses. Our own scripts combine them and fit the constants.", "caveats": ["Those differ slightly, which adds to the error of any difference between the runs, and can by itself fail a check."]}, "caution": "Some of these results are doubtful; see the notes after them.", "values": {"bulk_modulus_in_GPa": 72, "shear_modulus_in_GPa": 54, "Young's_modulus_in_GPa": 129}, "structure": {"cell": {"a": 10.389}, "sites": [["K", "2a", 0, 0, 0], ["K", "6c", 0.25, 0, 0.5], ["Si", "6d", 0.25, 0.5, 0], ["Si", "16i", 0.185, 0.185, 0.185], ["Si", "24k", 0, 0.1187, 0.3059]], "relaxed_in": "B3LYP", "starting_structure": "a calculated one from the Materials Project"}, "notes_on_the_results": {"notes": ["The DFT code strained the relaxed crystal in B3LYP. Its stresses are corrected for a coarse k-mesh by runs of r²SCAN. r²SCAN has next to no gap there, so a second coarse mesh checks that correction. With unscreened exchange a metal's shear constants may be further off.", "Elastic constants in GPa (atoms relaxed under strains of about 2%): C₁₁ = 133, C₁₂ = 41.9, C₄₄ = 60.3.", "A polycrystal, by Hill's mean: bulk modulus 72.2 GPa, shear modulus 53.8 GPa, Young's modulus 129 GPa, Poisson's ratio 0.20.", "With 8 k-points on the coarse mesh in place of 4, the bulk and shear moduli are 68.6 and 54.3 GPa, and single strains' stiffnesses move by up to 5%.", "Held at B3LYP's lattice and not its own, and with its atoms relaxed, r²SCAN gives a bulk modulus of 69.7 GPa and a shear modulus of 55.4 GPa."], "on_the_method": {"caveats": ["With 8 k-points on the coarse mesh in place of 4, the bulk and shear moduli are 68.6 and 54.3 GPa, and single strains' stiffnesses move by up to 5%."]}}, "run_times": {"this_calculation": ["r²SCAN relaxation in a fixed cell for the elastic constants, 3 runs (54 atoms, 6×6×6 k-mesh): from 61 s (3 steps) to 7.3 min (6 steps) on 16 vCPUs, summing to 12 min.", "B3LYP relaxation in a fixed cell for the elastic constants, 2 runs (54 atoms, 4 k-points, 6 steps): 6.5 to 14 min each on 16 vCPUs.", "r²SCAN single point for the elastic constants, 4 runs (54 atoms): from 13 s (4 k-points) to 21 s (2×2×2 k-mesh) on 4 vCPUs (Intel Xeon), summing to 69 s.", "r²SCAN single point for the elastic constants, 2 runs (54 atoms, 6×6×6 k-mesh): 95 s to 3.8 min each on 16 vCPUs (Intel Xeon).", "B3LYP single point for the elastic constants, 2 runs (54 atoms, 2×2×2 k-mesh): 3.0 to 5.1 min each on 32 vCPUs.", "Together these used 14 vCPU-hours."]}}